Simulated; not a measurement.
{"formula": "Cr5B3", "space_group": "I4/mcm", "property": "vacancy", "of": {"defect": "B vacancy", "charge": 0}, "method": {"name": "r²SCAN supercell, relaxed in a fixed cell", "program": "dft", "known_error": "In 25 pure metals the vacancy's energy was 0.3 eV from the measured one on average and up to 1.1 eV off; no alloy or metallic compound was checked, and of magnetic compounds only two oxides, whose O vacancies were 0.3 and 0.9 eV too high."}, "notes": ["Those differ slightly, which adds to the error of any difference between the runs, and can by itself fail a check.", "An element's sites are numbered in the order in which the structure lists them.", "The remaining notes are on the crystal's structure and ground state.", "r²SCAN puts the magnetic metals Cr, Fe and Co too low in energy beside many of their compounds, so one that has been made can seem unstable, most of all where that element is among its competing phases."], "structure": {"cell": {"a": 5.41, "c": 9.862}, "sites": [["Cr", "4c", 0, 0, 0], ["Cr", "16l", 0.1714, 0.6714, 0.1459], ["B", "4a", 0, 0, 0.25], ["B", "8h", 0.3819, 0.8819, 0]], "relaxed_in": "r²SCAN", "starting_structure": "a calculated one from the Materials Project"}, "values": {"formation_energy_with_its_atom_put_in_its_element_eV": null, "element_as": null, "change_of_net_moment_muB": null}, "ground_state": {"method": "r²SCAN", "program": "dft", "energy_above_hull_meV_per_atom": 39, "magnetic_order": "none"}, "notes_on_the_results": {"notes": ["Its energy isn't settled. It changes the moments of atoms over 5.1 Å away by up to 0.7 μB, so either its own holes or electrons have settled far from it, or the whole supercell has turned magnetic. In a supercell of 80 atoms that repeats every 9.9 Å, the calculation gave 1.84 eV for the vacancy on B2, against α-rhombohedral B (space group R-3m). The cell's net moment changed by 0.26 μB. A lone vacancy's energy in this crystal may be very different, so nothing here counts as a value. A learned potential (PET-OMat) gave DFT its first guess."]}, "run_times": {"this_property": ["The learned potential PET-OMat, relaxations of a supercell with a vacancy (79 atoms, 2 defect positions): 44 s on 16 vCPUs (AMD EPYC).", "r²SCAN relaxation in a fixed cell, 5 runs (3×3×3 k-mesh, 4 steps): from 40 s (79 atoms) to 6.8 min (79 atoms, spin-polarised) on 16 vCPUs (AMD EPYC), summing to 12 min.", "r²SCAN single point, with its SCF unconverged, 2 runs (79 atoms, 3×3×3 k-mesh, spin-polarised): 22 to 26 min each on 16 vCPUs (AMD EPYC).", "r²SCAN single point, 3 runs (79 atoms, 3×3×3 k-mesh, spin-polarised): 19 to 29 min each on 32 vCPUs (AMD EPYC), summing to 73 min.", "r²SCAN single point (79 atoms, 3×3×3 k-mesh, spin-polarised): 13 min on 16 vCPUs (AMD EPYC).", "r²SCAN single point (16 atoms, 135 k-points): 9 s on 4 vCPUs (AMD EPYC).", "r²SCAN single point, 4 runs: from 67 s (16 atoms, 960 k-points) to 19 min (79 atoms, 192 k-points, spin-polarised) on 16 vCPUs (AMD EPYC), summing to 25 min.", "Together these used 65 vCPU-hours.", "Its runs, timed or not, include those on the perfect crystal, but not any shared ones behind its element's energy."]}}